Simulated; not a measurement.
{"formula": "MnPd3Ag2", "space_group": "Cmmm", "property": "Bader charges", "method": {"name": "r²SCAN, with Bader's analysis of the density", "program": "our DFT code", "known_error": "In our tests on over 100 crystals, our DFT code's and VASP's mean charges of an element differed by 0.01 e in the median, and by about 0.3 e at most, in perchlorates, where our DFT code's match a calculation with all the electrons."}, "notes": ["Sites are numbered by element in the order of the structure's list, and are given only where an element's atoms differ by 0.05 e or more.", "A Bader charge is not an oxidation state: in a salt it's usually smaller, and in an alloy it also counts how the atoms share the space.", "Our own script averages the atoms' charges, and gives any maximum of the density on a bond between two like atoms of a non-metal or metalloid to those atoms.", "Electrons between the atoms, as in an electride, count as an atom's unless the density has a maximum there.", "The remaining notes are on the crystal's structure and ground state.", "r²SCAN can give a metal moments that are too large, or that the real one lacks, and can choose the wrong order."], "values": {"mean_charges_e": {"Mn": 0.91, "Pd": -0.35, "Ag": 0.07}, "charges_of_unlike_sites_e": {"Pd1": -0.3, "Pd2": -0.37, "Ag1": -0.03, "Ag2": 0.1, "Ag3": 0.1}, "mean_basin_volumes_Å3": {"Mn": 11.1, "Pd": 17.0, "Ag": 15.8}}, "structure": {"cell": {"a": 4.113, "b": 12.364, "c": 7.387}, "sites": [["Mn", "4i", 0, 0.1645, 0], ["Pd", "4k", 0, 0, 0.2431], ["Pd", "8n", 0, 0.3302, 0.2348], ["Ag", "2b", 0.5, 0, 0], ["Ag", "2c", 0.5, 0, 0.5], ["Ag", "4j", 0, 0.1674, 0.5]], "relaxed_in": "r²SCAN", "starting_structure": "a calculated one from the Alexandria database"}, "ground_state": {"method": "r²SCAN", "program": "our DFT code", "energy_above_hull_meV_per_atom": 22, "magnetic_order": "antiferromagnetic"}, "run_times": {"this_property": ["Our DFT code, r²SCAN single point with Bader charges (24 atoms, 240 k-points, spin-polarised): 76 s on 16 vCPUs (Intel Xeon)."]}}